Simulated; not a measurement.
{"material": "amorphous SiO₂/largely crystalline HfO₂ with an oxide layer of 75% Sn and 25% Ag", "family": "dipole layers between amorphous silica and largely crystalline hafnia", "design": {"dopant": "Sn", "codopant": "Ag", "share": 25}, "added_cations_1e14_per_cm2": {"Ag": 1.81, "Sn": 5.44}, "method": "Learned potentials made this structure. NEP89 quenched the two films, and PET-MAD relaxed them, and then, with every mass set to 25 u, melted the middle of the stack at 5000 K, held it at 3200 K for 4.5 ps, cooled it to 1400 K in 9 ps and then to 100 K, and relaxed it. r²SCAN at 500 eV (PAW, Γ point, dipole correction) then relaxed it for up to 12 steps, towards 0.12 eV/Å. Atoms tagged 0 stayed where the potentials put them, and those tagged 2 moved as one body. The undoped stacks' and crystalline oxides' values were calculated beforehand in the DFT code, with the same PAW files. A threshold shift is the vacuum step of a blank, which is the same stack with a layer of HfO₂, less this stack's.", "check_against_measurements": "This method missed its check: for six elements, differences between mean shifts were 0.32 V off, where 0.25 was allowed and predicting no change gives 0.44. That supports a large change's direction, and not its size. The other quantities are unchecked. No measured shift was compared for Ag. No measured shift was compared for Sn.", "limits": "There is no silicon channel, gate metal or fixed charge, and the layer was put at the interface by hand. The potentials have no explicit long-range electrostatics. PET-MAD's energies favour large dipoles more than r²SCAN's do, so it probably exaggerates differences between layers. The slab's free faces can set its gap. The melt's height is fixed by an assumed volume for each oxide, which the added thickness mostly repeats.", "note": "This is one small glass. Its step scatters from glass to glass by 0.6 to 1.2 V, depending on the layer, so only the mean of many is a prediction. A state's shares are as the DFT code divides it among the atoms, and another division would give other shares.", "zero_of_the_shifts": "The blank only adds HfO₂ to HfO₂, which should shift nothing, yet its vacuum step lies 0.26 ± 0.05 V from that of the stack with no layer, for an unknown cause. So the zero of these shifts is unsure by about that much, and those from the blank were mostly more negative than the measured ones. This layer's mean shift is negative from the blank and positive from the stack with no layer, so the calculation doesn't show which way it moves a threshold.", "threshold_shift_of_all_cells_V": {"mean": -0.268, "standard_error": 0.071, "cells": 116, "mean_from_the_stack_with_no_layer": 0.018}, "r2SCAN": {"vacuum_step_hafnia_less_silica_eV": -2.19, "slab_gap_eV": 1.883, "highest_filled_state_shares": {"O": 0.51, "Si": 0.02, "Hf": 0.0, "Sn": 0.0, "Ag": 0.46}, "lowest_empty_state_shares": {"O": 0.59, "Si": 0.02, "Hf": 0.06, "Sn": 0.28, "Ag": 0.05}, "threshold_shift_V": 0.333, "largest_force_left_eV_per_angstrom": 0.058, "dopants": {"Ag": {"effective_coordination_number": 2.2, "oxygen_bond_angstrom": 2.172, "share_of_its_oxygens_on_Si": 0.4, "share_of_its_oxygens_on_Hf": 0.6}, "Sn": {"effective_coordination_number": 4.66, "oxygen_bond_angstrom": 2.009, "share_of_its_oxygens_on_Si": 0.42, "share_of_its_oxygens_on_Hf": 0.58}}, "Si_O_Si_bridges": 39, "oxygens_on_one_Si": 18, "O_O_bonds": 0}, "structure_from_the_learned_potentials": {"cell_angstrom": [10.5, 10.5, 29.0], "elements": "O O Si O Si O O O O O Si Si O O O O O O O Si O O Si O O O O O Si O O O O Si O Si O Si O O Si O O O Si O O O Si O Si Si Si Si Si O O O O O O O O O Si Si Si Si O Si O Si Hf O O O Hf Hf O O O O O O Hf Hf O O O O O O O O O O O O O O O Hf Hf O O Hf Hf O O Hf Hf O O O Hf O O Hf Hf Hf O Hf O O O O O Hf O O Hf Hf O Hf O O O O Hf Hf O O Hf Hf O O Sn Sn Sn O Sn Sn O Sn O O O O Ag Ag O O O O O", "tags": "000100110111100000111011001101010000010101100100101111111100111110000000112212212121222121111221222222112111122221221122112121122211211112121112111111111111111111111", "positions_angstrom": [[3.497, 2.172, 6.184], [4.709, 10.22, 8.511], [0.591, 2.062, 8.546], [7.36, 2.574, 9.365], [2.102, 1.363, 6.194], [1.678, 7.81, 5.086], [0.768, 1.642, 10.139], [5.638, 0.863, 10.773], [9.574, 1.588, 8.202], [2.584, 8.822, 13.989], [7.448, 4.202, 9.516], [9.979, 4.89, 10.856], [6.926, 5.294, 10.702], [1.025, 2.388, 5.528], [9.637, 4.157, 6.277], [4.038, 8.484, 5.738], [7.383, 0.137, 8.153], [5.687, 0.768, 6.344], [5.283, 7.571, 10.386], [3.191, 4.911, 14.87], [9.98, 6.444, 10.427], [10.448, 8.305, 8.819], [4.664, 1.06, 9.549], [9.08, 4.217, 9.684], [1.365, 6.654, 7.466], [8.922, 6.267, 7.897], [7.843, 7.676, 9.84], [2.42, 7.877, 9.736], [2.509, 8.99, 5.844], [9.985, 9.502, 11.986], [2.26, 10.498, 5.319], [3.245, 1.594, 10.15], [4.19, 7.248, 8.115], [8.236, 1.189, 9.021], [9.948, 6.637, 5.551], [6.011, 10.142, 7.485], [7.526, 5.428, 5.857], [3.902, 7.118, 9.671], [5.747, 3.474, 6.259], [6.827, 7.443, 12.38], [4.978, 2.168, 6.798], [8.087, 5.537, 15.269], [6.87, 3.417, 13.877], [4.911, 2.234, 8.441], [9.001, 5.64, 6.406], [1.02, 6.896, 12.601], [5.216, 6.1, 6.219], [1.629, 1.094, 7.742], [2.03, 1.318, 11.14], [0.963, 3.523, 7.906], [6.73, 6.946, 10.815], [9.277, 7.214, 9.195], [7.056, 3.388, 18.192], [3.429, 9.932, 13.096], [6.465, 8.79, 13.248], [2.657, 3.414, 15.179], [4.661, 5.179, 15.553], [2.497, 10.304, 11.805], [6.573, 4.87, 8.312], [2.074, 9.091, 7.397], [6.315, 4.833, 18.103], [2.714, 5.161, 18.027], [1.775, 2.159, 12.499], [7.5, 9.941, 12.787], [8.766, 0.068, 11.947], [6.244, 4.941, 6.704], [4.938, 7.596, 6.746], [1.471, 7.997, 8.392], [6.199, 8.6, 7.019], [1.042, 6.544, 5.868], [1.518, 5.007, 5.584], [0.704, 3.779, 6.303], [8.535, 9.978, 18.788], [8.532, 3.477, 18.882], [6.386, 6.508, 22.099], [9.886, 3.985, 21.909], [9.536, 2.592, 20.278], [8.135, 5.393, 22.391], [8.131, 9.272, 23.845], [8.456, 0.881, 20.208], [6.385, 3.984, 21.907], [6.914, 7.256, 17.518], [2.885, 6.508, 22.1], [1.461, 8.713, 16.532], [4.635, 5.394, 22.391], [1.134, 0.145, 22.377], [8.138, 6.833, 23.911], [0.835, 2.697, 19.565], [9.884, 1.265, 22.091], [3.29, 2.298, 18.844], [8.12, 5.937, 20.168], [0.462, 0.035, 14.352], [6.17, 2.311, 18.968], [4.632, 9.273, 23.849], [4.635, 6.832, 23.914], [3.108, 10.152, 18.176], [6.382, 9.236, 21.895], [4.633, 4.019, 23.86], [9.885, 6.51, 22.089], [4.633, 1.577, 23.906], [9.885, 9.239, 21.893], [6.386, 7.983, 23.481], [9.985, 6.571, 19.552], [9.315, 4.58, 12.297], [2.885, 9.234, 21.895], [2.783, 4.18, 19.672], [1.591, 1.056, 18.603], [1.032, 5.316, 20.274], [4.74, 7.758, 19.406], [1.134, 5.393, 22.39], [9.885, 7.981, 23.476], [1.136, 4.019, 23.862], [1.134, 1.577, 23.908], [4.018, 8.106, 16.564], [2.885, 7.982, 23.482], [2.884, 1.26, 22.089], [10.125, 0.488, 17.934], [3.1, 9.924, 15.972], [9.885, 2.726, 23.489], [6.384, 2.726, 23.487], [9.013, 1.51, 12.677], [8.845, 3.206, 13.554], [8.133, 4.019, 23.863], [8.6, 9.21, 16.799], [2.883, 3.984, 21.906], [9.888, 6.338, 17.557], [1.757, 7.654, 19.007], [4.633, 0.144, 22.375], [1.13, 6.832, 23.911], [6.384, 1.26, 22.093], [10.445, 9.897, 16.154], [6.11, 6.29, 19.475], [8.134, 1.577, 23.909], [3.116, 8.906, 19.858], [6.636, 8.432, 14.869], [4.556, 5.166, 20.232], [1.421, 10.425, 20.191], [1.133, 9.272, 23.848], [1.574, 1.937, 14.447], [8.134, 0.147, 22.376], [9.328, 8.385, 19.466], [2.137, 6.014, 15.483], [4.918, 0.866, 18.598], [2.884, 2.726, 23.485], [4.933, 9.34, 12.972], [1.685, 0.893, 16.421], [5.938, 8.833, 16.772], [8.582, 7.206, 16.213], [2.246, 5.644, 11.79], [10.331, 2.932, 14.854], [6.445, 4.456, 15.519], [0.589, 8.628, 13.341], [4.957, 0.115, 16.508], [2.416, 6.951, 17.224], [3.362, 0.635, 14.235], [3.571, 5.696, 10.363], [6.544, 9.979, 18.384], [1.016, 4.41, 10.916], [0.128, 4.542, 16.354], [5.987, 2.232, 12.277], [3.365, 5.066, 13.268], [9.878, 8.167, 14.922], [7.179, 2.981, 16.616], [4.496, 10.496, 20.282], [8.552, 0.406, 10.394]]}, "structure_after_r2SCAN": {"cell_angstrom": [10.5, 10.5, 29.0], "elements": "O O Si O Si O O O O O Si Si O O O O O O O Si O O Si O O O O O Si O O O O Si O Si O Si O O Si O O O Si O O O Si O Si Si Si Si Si O O O O O O O O O Si Si Si Si O Si O Si Hf O O O Hf Hf O O O O O O Hf Hf O O O O O O O O O O O O O O O Hf Hf O O Hf Hf O O Hf Hf O O O Hf O O Hf Hf Hf O Hf O O O O O Hf O O Hf Hf O Hf O O O O Hf Hf O O Hf Hf O O Sn Sn Sn O Sn Sn O Sn O O O O Ag Ag O O O O O", "tags": "000100110111100000111011001101010000010101100100101111111100111110000000112212212121222121111221222222112111122221221122112121122211211112121112111111111111111111111", "positions_angstrom": [[3.497, 2.172, 6.184], [4.709, 10.22, 8.511], [0.591, 2.062, 8.546], [7.344, 2.548, 9.407], [2.102, 1.363, 6.194], [1.678, 7.81, 5.086], [0.754, 1.596, 10.126], [5.56, 0.793, 10.796], [9.574, 1.588, 8.202], [2.737, 8.738, 13.774], [7.446, 4.18, 9.501], [10.001, 4.848, 10.776], [6.94, 5.248, 10.692], [1.025, 2.388, 5.528], [9.637, 4.157, 6.277], [4.038, 8.484, 5.738], [7.383, 0.137, 8.153], [5.687, 0.768, 6.344], [5.26, 7.5, 10.417], [3.34, 4.754, 14.732], [9.956, 6.418, 10.423], [10.448, 8.305, 8.819], [4.653, 1.053, 9.526], [9.08, 4.19, 9.62], [1.365, 6.654, 7.466], [8.922, 6.267, 7.897], [7.825, 7.653, 9.801], [2.422, 7.84, 9.737], [2.509, 8.99, 5.844], [10.084, 9.412, 11.833], [2.26, 10.498, 5.319], [3.235, 1.63, 10.07], [4.19, 7.248, 8.115], [8.236, 1.189, 9.021], [9.948, 6.637, 5.551], [6.011, 10.142, 7.485], [7.526, 5.428, 5.857], [3.894, 7.069, 9.651], [5.747, 3.474, 6.259], [6.91, 7.356, 12.332], [4.978, 2.168, 6.798], [8.23, 5.4, 15.129], [6.975, 3.344, 13.766], [4.911, 2.234, 8.441], [9.001, 5.64, 6.406], [1.172, 6.754, 12.504], [5.216, 6.1, 6.219], [1.629, 1.094, 7.742], [2.055, 1.291, 11.062], [0.963, 3.523, 7.906], [6.736, 6.894, 10.771], [9.278, 7.21, 9.183], [7.301, 3.198, 17.955], [3.57, 9.885, 12.913], [6.593, 8.71, 13.171], [2.825, 3.273, 15.125], [4.812, 5.071, 15.38], [2.568, 10.271, 11.676], [6.573, 4.87, 8.312], [2.074, 9.091, 7.397], [6.583, 4.668, 17.782], [3.004, 5.065, 17.802], [1.856, 2.147, 12.415], [7.631, 9.856, 12.733], [8.875, -0.008, 11.884], [6.244, 4.941, 6.704], [4.938, 7.596, 6.746], [1.471, 7.997, 8.392], [6.199, 8.6, 7.019], [1.042, 6.544, 5.868], [1.518, 5.007, 5.584], [0.704, 3.779, 6.303], [8.746, 9.84, 18.572], [8.783, 3.311, 18.611], [6.662, 6.38, 21.832], [10.162, 3.857, 21.642], [9.784, 2.467, 20.035], [8.412, 5.265, 22.124], [8.408, 9.144, 23.578], [8.693, 0.756, 19.977], [6.662, 3.856, 21.64], [7.112, 7.126, 17.338], [3.162, 6.379, 21.834], [1.654, 8.577, 16.325], [4.911, 5.266, 22.124], [1.41, 0.017, 22.11], [8.415, 6.705, 23.644], [1.067, 2.567, 19.312], [10.161, 1.136, 21.824], [3.517, 2.173, 18.573], [8.375, 5.765, 19.898], [0.632, -0.075, 14.16], [6.379, 2.203, 18.791], [4.909, 9.145, 23.582], [4.912, 6.704, 23.647], [3.325, 10.017, 17.942], [6.659, 9.108, 21.629], [4.91, 3.891, 23.593], [10.162, 6.382, 21.822], [4.91, 1.449, 23.639], [10.162, 9.111, 21.627], [6.662, 7.854, 23.215], [10.24, 6.462, 19.316], [9.412, 4.474, 12.236], [3.162, 9.106, 21.628], [3.044, 4.05, 19.416], [1.809, 0.925, 18.366], [1.301, 5.175, 20.015], [4.988, 7.632, 19.123], [1.41, 5.265, 22.123], [10.162, 7.853, 23.209], [1.412, 3.891, 23.595], [1.411, 1.448, 23.641], [4.198, 7.96, 16.343], [3.162, 7.854, 23.215], [3.161, 1.132, 21.823], [10.347, 0.331, 17.741], [3.29, 9.792, 15.748], [10.162, 2.598, 23.222], [6.661, 2.598, 23.22], [9.156, 1.404, 12.65], [8.946, 3.108, 13.497], [8.41, 3.891, 23.597], [8.814, 9.064, 16.618], [3.16, 3.855, 21.639], [10.098, 6.276, 17.327], [1.955, 7.526, 18.798], [4.91, 0.016, 22.108], [1.407, 6.704, 23.644], [6.661, 1.132, 21.826], [10.631, 9.756, 15.945], [6.374, 6.15, 19.187], [8.411, 1.449, 23.643], [3.362, 8.778, 19.601], [6.823, 8.311, 14.774], [4.835, 5.028, 19.956], [1.68, 10.296, 19.956], [1.41, 9.144, 23.581], [1.707, 1.849, 14.343], [8.411, 0.019, 22.109], [9.475, 8.237, 19.28], [2.281, 5.876, 15.29], [5.131, 0.77, 18.344], [3.161, 2.598, 23.218], [5.073, 9.274, 12.908], [1.872, 0.742, 16.226], [6.082, 8.686, 16.636], [8.748, 7.102, 15.972], [2.323, 5.441, 11.682], [10.462, 2.807, 14.774], [6.587, 4.336, 15.446], [0.755, 8.53, 13.121], [5.144, -0.021, 16.285], [2.592, 6.828, 16.999], [3.502, 0.568, 14.062], [3.595, 5.595, 10.231], [6.757, 9.874, 18.154], [1.031, 4.341, 10.746], [0.211, 4.44, 16.199], [6.034, 2.162, 12.253], [3.467, 4.826, 13.117], [10.058, 8.046, 14.713], [7.372, 2.754, 16.39], [4.746, 10.365, 20.016], [8.561, 0.375, 10.369]]}, "run_times": ["melt and quench of 2 cells with the learned potential PET-MAD, 64 runs (165 atoms): 2,189 to 5,012 s each on 4 vCPUs (AMD EPYC, Intel Xeon).", "r²SCAN relaxation, 127 runs (165 atoms): 136 to 1,533 s each on 16 vCPUs (AMD EPYC, Intel Xeon).", "HSE06 single point, 4 runs (165 atoms): 758 to 1,166 s each on 16 vCPUs (Intel Xeon)."]}